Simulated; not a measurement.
{"title": "Selective deposition: binding and first reactions of MoCp₂H₂ [bis(cyclopentadienyl)dihydridomolybdenum] on hydroxylated monoclinic ZrO₂(-111), with 4.5 bridging OH per nm²", "notation": "A star marks what is bound to the surface. Cp is cyclopentadienyl.", "series": [{"series": "Selective deposition: MoCp₂H₂ [bis(cyclopentadienyl)dihydridomolybdenum] on each surface", "what_changes": "the surface"}, {"series": "Selective deposition: each precursor on hydroxylated monoclinic ZrO₂(-111), with 4.5 bridging OH per nm²", "what_changes": "the precursor"}], "method": {"slab": "The slab was cut from the bulk crystal, with 3 trilayers, of which the lowest is held. Water was split on it, at places that were sought with the learned potential PET-MAD and ranked in r²SCAN+rVV10. Its back has the same ending, which is held too. For this record DFT relaxed all but the 45 held atoms of the slab's 126 (Zr₃₆H₁₂O₇₈), in a periodic cell of 11.97 by 12.18 Å at 114° (1.33 nm²) that is 30 Å high.", "dft": "Plane-wave PAW DFT, with a cutoff of 540 eV (around which the plane waves fade out), the Γ point alone, Gaussian smearing of 0.01 eV and a dipole correction. Each gas is one molecule in a box, at the same cutoff. Structures were converged on r²SCAN+rVV10's own forces, to 0.03 eV/Å unless a doubt says otherwise, by our optimiser, in which a learned potential only chooses the next point. Each energy is then a single point with a search for lower electronic states, magnetic ones included. The values in HSE06-D3(BJ), optB88-vdW, rev-vdW-DF2 and ωB97M-V are such single points on r²SCAN+rVV10's structures, and not those methods' own minima or saddles.", "search_for_poses": "Poses of the whole molecule were proposed by the learned potential PET-MAD-S 1.6.0 and another learned potential, from 240 starts and by brief heating. DFT relaxed 7 of the lowest. The bound state is the lowest that stayed whole, of those and of the reactions' own starts, and a lower one may exist.", "search_for_reactions": "The sorts of reaction were chosen by rule, from the molecule's groups and the face's sites. Each was searched with the potential PET-MAD (PET-MAD-S 1.6, learned from r²SCAN without spin), with D3(BJ) added, from many docked starts at a few sites of each kind and from the lowest poses, by climbing from half-made bonds and by driving them. A second search with a learned potential proposed further paths. DFT followed the likeliest paths of the likeliest sorts, going by their tops and by how firmly their products are held. A product is its own path's, and a lower one may lie at another site. A saddle has a negative curvature in DFT, and was followed down on both sides. No barrier was searched for between the gas, the bound state and a path's own start. A lower path, or another reaction altogether, may exist.", "warnings": "The optimiser's points go through the program's interface for dynamics, which can warn of a trajectory's energy whenever the search jumps to an unrelated structure. A real change of electronic state at a given structure shows against its single point, and is then listed as a doubt.", "states": "All of these are r²SCAN+rVV10's, unless a key names another method. An atom's number is its place in the cell, and a bonded neighbour is any atom within about 1.3 times the sum of the covalent radii, which at a saddle can be a mere contact. Energies count from the surface before the step, with any arriving gas far away. An imaginary wavenumber is from DFT's curvature along a direction that the optimiser's model gave, so its size is a lower limit. A slab's gap and edges are those of the whole thin slab at its k-points, surface states and underside included, so they aren't the material's own. Where a molecule has no bound empty level, its LUMO is a state of its box. The dipole is the whole cell's, and is positive where its positive end is on top. Lists of vibrations hold the other atoms still, and so can give a smaller imaginary one. Positions are those of the molecule and the atoms that hold it, with the vacuum along +z."}, "known_errors": ["This method's transition states missed our check against measurements: r²SCAN+rVV10 put 18 of 19, mostly of small molecules on silicon and metals, lower against the gas than experiments do, and was off by 0.38 eV on average (76% of their mean size, or 3.7 decades in a rate at 250 °C), and rev-vdW-DF2 by 0.30 eV (59%). A second check judged r²SCAN+rVV10's mean errors by pass marks that we fixed beforehand. Its measurements are mostly of small molecules, and its desorptions mostly of weakly bound ones, near 200 K. The 55 free-energy barriers to desorption from metals were 22% off, mostly too high, which passes, but is no better than guessing one value for all (rev-vdW-DF2 was 30% off, mostly too low, and misses). Without Au and Ag r²SCAN+rVV10's error is 32%, which would miss. The 31 on bare oxides and graphite were 18% off, which passes (rev-vdW-DF2 was 29% off, and misses). The 20 prefactors of desorption were 1.5 decades off, mostly too high, which only just passes, but is no better than guessing one value for all. The 16 free-energy barriers to a first reaction on metals were 26% off, mostly too low, which misses (rev-vdW-DF2 was 26% off, mostly too low, and misses). The 14 free-energy barriers to a layer's decomposition on metals were 51% off, mostly too high, which misses, and is no better than guessing one value for all (rev-vdW-DF2 was 50% off, and misses). The worst was four times too high, in a perfect layer that left its fragments no free site, and 3 more layers gave no value. The 10 chances that a precursor reacts at a collision were 4.2 decades off, too high in 8, which misses, and is no better than guessing one value for all (rev-vdW-DF2 was 4.0 decades off, too high in 8, and misses). About half of those references are our estimates from the dose that saturates a face, whereas the calculation is for its best site. The 12 chances that H₂ or CH₄ reacts at a collision with a metal were 1.6 decades off, too high in 12, which passes (rev-vdW-DF2 was 1.0 decades off, too high in 10, and passes). The 43 full layers' densities were 27% off, which misses. On metals the outcome was right for 42 of 43 molecules that react on heating, and 18 of 27 that leave whole, which misses. Another 5 of its slowest cases hadn't ended. No rate was checked for a precursor of Mo, Ru or Hf, on a native oxide, or for any precursor on a layer.", "In r²SCAN+rVV10, 39 bound states moved by 0.02 eV on average (1% of the binding), and by 0.2 eV at most. The tops of 34 fastest reactions moved by 0.11 eV (11% of the barrier): four were lower by 0.1 to 0.5 eV, and three were higher, the worst by 0.8 and 1.2 eV. Once a slower reaction's top fell by 0.5 eV, which made it the fastest. Both searches share their potentials and their rules for sites, so they can miss the same path.", "Outside the rates, energies are electronic ones, extrapolated to no smearing, with no zero-point, thermal or entropy terms and no spin–orbit coupling. They hold for this slab and coverage, and the slab's size wasn't varied for this case.", "The face is one ideal slab, without steps, defects or impurities other than any that its description names, and it carries one such molecule in each cell.", "These are calculated steps on ideal slabs, and no forecast of whether or where a film grows, even where the methods agree. A rule that we built on such steps called 22 of 50 published cases of selective deposition rightly (44%), where always saying “no selectivity” gets 25."], "doubts": ["Some of these results are doubtful; see the notes after them."], "binding": {"value": {"quantity": "adsorption energy, which is negative where it binds. With its sign turned it's the barrier to desorption, if none lies in the way of adsorption", "eV": {"r²SCAN+rVV10": -1.02, "HSE06-D3(BJ)": -1.21, "optB88-vdW": -1.06, "rev-vdW-DF2": -0.85, "ωB97M-V": -1.12}, "agreement": "The slab's 5 methods with dispersion agree on the sign, and span 0.36 eV, or 35% of r²SCAN+rVV10's value."}, "relaxed_poses_above_the_lowest_in_r²SCAN+rVV10_eV": "0.00, 0.06, 0.12, 0.57, 1.48, 1.63, 1.83. These are the relaxations' own energies, before any search for a lower magnetic state.", "held_by": "no bond or hydrogen bond, going by distances", "shortest_distances_Å": {"its H to the face's Zr": 2.31}, "states": {"the surface alone": {"bonded_neighbours_Å": {"Zr100": "O79 1.98, O107 2.05, O94 2.09, O113 2.10, O109 2.22, O89 2.32", "Zr104": "O83 2.07, O87 2.14, O106 2.17, O113 2.18, O116 2.22, O109 2.27, O120 2.36"}, "bader_charges_e": {"Zr100": 2.64, "Zr104": 2.7}, "gap_eV": {"r²SCAN+rVV10": 4.43, "HSE06-D3(BJ)": 5.56}, "band_edges_from_the_vacuum_eV": {"r²SCAN+rVV10": {"highest_filled": -6.52, "lowest_empty": -2.09}, "HSE06-D3(BJ)": {"highest_filled": -7.22, "lowest_empty": -1.67}}, "dipole_e_Å": 0.0}, "the free molecule": {"bonded_neighbours_Å": {"Mo127": "H149 1.68, H148 1.68, 10 C at 2.23 to 2.33", "H145": "C140 1.08", "H149": "Mo127 1.68"}, "bader_charges_e": {"Mo127": 1.35, "H145": 0.06, "H149": -0.27}, "homo_lumo_gap_eV": {"r²SCAN+rVV10": 3.4, "HSE06-D3(BJ)": 3.9}}, "the bound molecule": {"bonded_neighbours_Å": {"Zr100": "O79 1.97, O107 2.05, O113 2.08, O94 2.09, O109 2.25, O89 2.30", "Zr104": "O83 2.00, O113 2.15, O87 2.16, O109 2.21, O106 2.21, O116 2.22, H149 2.31", "Mo127": "H148 1.68, H149 1.71, 10 C at 2.24 to 2.35", "H145": "C140 1.08", "H149": "Mo127 1.71, Zr104 2.31"}, "bader_charges_e": {"Zr100": 2.63, "Zr104": 2.67, "Mo127": 1.36, "H145": 0.08, "H149": -0.38, "sum over the atoms from the gas": 0.05}, "gap_eV": {"r²SCAN+rVV10": 2.98, "HSE06-D3(BJ)": 3.9}, "dipole_e_Å": 0.74}}, "vibrations": {"method": "r²SCAN+rVV10, harmonic, with imaginary wavenumbers written as negative", "moving_atoms": "C10H12MoO", "zero_point_energy_less_the_reactants_eV": 0.02, "wavenumbers_per_cm": [3248, 3247, 3239, 3236, 3230, 3228, 3222, 3218, 3203, 3181, 1900, 1860, 1461, 1455, 1444, 1439, 1394, 1388, 1369, 1366, 1284, 1280, 1133, 1125, 1099, 1091, 1076, 1067, 1033, 1025, 1012, 1009, 984, 951, 924, 910, 878, 874, 863, 856, 848, 846, 837, 834, 820, 808, 800, 782, 716, 627, 617, 613, 610, 559, 456, 428, 416, 406, 372, 353, 326, 324, 293, 167, 141, 89, 82, 69, 56, 31, 27, 21]}, "positions_Å": "O79 5.23 10.31 12.44; O83 6.14 6.58 13.18; O87 3.40 7.36 13.41; O89 3.12 11.16 13.73; O94 7.28 11.34 14.27; Zr100 5.28 10.71 14.36; Zr104 5.10 7.30 14.73; O106 4.06 5.37 15.03; O107 4.86 12.67 14.81; O109 6.57 8.94 14.85; O113 4.09 9.17 15.07; O116 6.79 6.23 15.70; Mo127 4.81 7.65 18.73; C128 3.44 6.56 20.12; C129 3.02 6.22 18.80; C130 4.09 5.49 18.21; C131 5.14 5.37 19.15; C132 4.75 6.04 20.34; H133 2.84 7.09 20.85; H134 2.07 6.43 18.33; H135 4.11 5.15 17.18; H136 6.08 4.88 18.97; H137 5.33 6.10 21.25; C138 5.24 9.45 20.14; C139 6.17 9.53 19.09; C140 5.45 9.67 17.88; C141 4.05 9.70 18.17; C142 3.93 9.56 19.58; H143 5.48 9.31 21.19; H144 7.25 9.47 19.18; H145 5.91 9.67 16.90; H146 3.25 9.88 17.46; H147 3.01 9.55 20.14; H148 6.43 7.23 18.52; H149 4.89 7.43 17.03"}, "reactions": [{"sort": "exchange of its C₅H₅ with the face's O–H", "equation": "O–H* + MoCp₂H₂ → O–MoH₂(C₅H₅)* + CpH", "reacting_bonds": {"where_the_path's_search_began": "at an OH bonded to two Zr, with that group's own hydrogen", "bonds_to_form": ["H124–C130", "Mo127–O120"], "bonds_to_break": ["O120–H124"], "bonds_free_to_break_or_stay": ["Mo127–C128", "Mo127–C129", "Mo127–C130", "Mo127–C131", "Mo127–C132"]}, "outcome": "Three saddles were found on the path.", "values": [{"quantity": "barrier, from the bound molecule to the highest saddle", "eV": {"r²SCAN+rVV10": 1.57, "HSE06-D3(BJ)": 1.57, "optB88-vdW": 1.51, "rev-vdW-DF2": 1.55, "ωB97M-V": 2.07}, "agreement": "The slab's 5 methods with dispersion span 0.56 eV, or 36% of r²SCAN+rVV10's value."}, {"quantity": "energy of the highest saddle, from the reactants apart", "eV": {"r²SCAN+rVV10": 0.55, "HSE06-D3(BJ)": 0.36, "optB88-vdW": 0.45, "rev-vdW-DF2": 0.7, "ωB97M-V": 0.95}, "agreement": "The slab's 5 methods with dispersion agree on the sign, and span 0.59 eV, or 107% of r²SCAN+rVV10's value."}, {"quantity": "reaction energy with all the products on the surface, from the reactants apart", "eV": {"r²SCAN+rVV10": 0.06, "HSE06-D3(BJ)": -0.21, "optB88-vdW": -0.13, "rev-vdW-DF2": 0.19, "ωB97M-V": 0.25}, "agreement": "The slab's 5 methods with dispersion disagree on the sign, and span 0.46 eV, about a value near zero."}, {"quantity": "reaction energy with the by-product in the gas, from the reactants apart", "eV": {"r²SCAN+rVV10": 0.14, "HSE06-D3(BJ)": -0.04, "optB88-vdW": -0.04, "rev-vdW-DF2": 0.16, "ωB97M-V": 0.34}, "agreement": "The slab's 5 methods with dispersion disagree on the sign, and span 0.38 eV, or 271% of r²SCAN+rVV10's value."}, {"quantity": "desorption energy of the by-product, which includes the surface's relaxation afterwards, with no barrier searched for", "eV": {"r²SCAN+rVV10": 0.07, "HSE06-D3(BJ)": 0.18, "optB88-vdW": 0.09, "rev-vdW-DF2": -0.03, "ωB97M-V": 0.09}, "agreement": "The slab's 5 methods with dispersion lie on both sides of zero, and span 0.21 eV, about a value near zero."}], "notes": ["ωB97M-V's values are less sure, since the program warned of saddle 1 (unconfirmed state)."], "states": [{"state": "the path's start", "is": "a minimum", "energy_eV": -1.03, "lengths_Å": {"H124–C130": 3.05, "Mo127–O120": 3.89, "O120–H124": 0.97, "Mo127–C128": 2.25, "Mo127–C129": 2.3, "Mo127–C130": 2.35, "Mo127–C131": 2.34, "Mo127–C132": 2.28}, "bonded_neighbours_Å": {"O120": "H124 0.97, Zr99 2.04", "H124": "O120 0.97", "Mo127": "H148 1.68, H149 1.73, 10 C at 2.24 to 2.35", "C128": "H133 1.08, C129 1.43, C132 1.43, Mo127 2.25", "C129": "H134 1.08, C130 1.42, C128 1.43, Mo127 2.30", "C130": "H135 1.08, C131 1.41, C129 1.42, Mo127 2.35", "C131": "H136 1.08, C130 1.41, C132 1.42, Mo127 2.34", "C132": "H137 1.08, C131 1.42, C128 1.43, Mo127 2.28"}, "bader_charges_e": {"O120": -1.26, "H124": 0.56, "Mo127": 1.37, "C128": -0.15, "C129": -0.16, "C130": -0.11, "C131": -0.1, "C132": -0.14, "sum over the atoms from the gas": 0.06}, "gap_eV": {"r²SCAN+rVV10": 2.7, "HSE06-D3(BJ)": 3.63}, "dipole_e_Å": 0.48, "other_bonds_since_the_reactants": "Zr104–H149 formed, and Zr104–O120 parted"}, {"state": "saddle 1", "is": "a saddle", "energy_eV": 0.39, "lengths_Å": {"H124–C130": 2.36, "Mo127–O120": 2.57, "O120–H124": 0.97, "Mo127–C128": 2.39, "Mo127–C129": 3.0, "Mo127–C130": 2.97, "Mo127–C131": 2.35, "Mo127–C132": 2.18}, "angles_deg": {"O120–H124–C130": 149, "Mo127–C130–H124": 58, "H124–O120–Mo127": 83, "C128–Mo127–O120": 81, "C129–Mo127–O120": 61, "C130–Mo127–O120": 71, "C131–Mo127–O120": 99, "C132–Mo127–O120": 112}, "imaginary_wavenumber_per_cm": 92, "bonded_neighbours_Å": {"O120": "H124 0.97, Zr99 2.12", "H124": "O120 0.97", "Mo127": "H148 1.66, H149 1.75, 8 C at 2.18 to 2.39", "C128": "H133 1.08, C132 1.43, C129 1.46, Mo127 2.39", "C129": "H134 1.08, C130 1.37, C128 1.46", "C130": "H135 1.09, C129 1.37, C131 1.45", "C131": "H136 1.08, C132 1.43, C130 1.45, Mo127 2.35", "C132": "H137 1.08, C128 1.43, C131 1.43, Mo127 2.18"}, "bader_charges_e": {"O120": -1.26, "H124": 0.55, "Mo127": 1.48, "C128": -0.16, "C129": -0.07, "C130": -0.08, "C131": -0.16, "C132": -0.14}, "gap_eV": {"r²SCAN+rVV10": 1.87, "HSE06-D3(BJ)": 2.77}, "dipole_e_Å": 0.26, "other_bonds_since_the_reactants": "Zr104–H149 formed, and Zr104–O120 parted"}, {"state": "intermediate 1", "is": "a minimum", "energy_eV": -0.39, "lengths_Å": {"H124–C130": 2.91, "Mo127–O120": 2.13, "O120–H124": 0.97, "Mo127–C128": 3.18, "Mo127–C129": 4.13, "Mo127–C130": 4.21, "Mo127–C131": 3.3, "Mo127–C132": 2.4}, "other_bonds_since_the_reactants": "Zr99–H149, Zr104–H148 and O106–Mo127 formed, and Zr104–O120 parted"}, {"state": "saddle 2", "is": "a saddle", "energy_eV": 0.12, "lengths_Å": {"H124–C130": 2.24, "Mo127–O120": 2.14, "O120–H124": 0.98, "Mo127–C128": 3.67, "Mo127–C129": 4.02, "Mo127–C130": 3.59, "Mo127–C131": 2.78, "Mo127–C132": 2.86}, "angles_deg": {"O120–H124–C130": 153, "Mo127–C130–H124": 43, "H124–O120–Mo127": 100, "C128–Mo127–O120": 90, "C129–Mo127–O120": 70, "C130–Mo127–O120": 60, "C131–Mo127–O120": 77, "C132–Mo127–O120": 100}, "imaginary_wavenumber_per_cm": 136, "bonded_neighbours_Å": {"O120": "H124 0.98, Mo127 2.14, Zr99 2.28", "H124": "O120 0.98", "Mo127": "H149 1.69, H148 1.73, O120 2.14, O106 2.15, C141 2.20, C142 2.26, C140 2.28, C138 2.39, C139 2.39", "C128": "H133 1.08, C129 1.40, C132 1.40", "C129": "H134 1.08, C130 1.40, C128 1.40", "C130": "H135 1.08, C129 1.40, C131 1.42", "C131": "H136 1.09, C130 1.42, C132 1.44", "C132": "H137 1.08, C128 1.40, C131 1.44"}, "bader_charges_e": {"O120": -1.25, "H124": 0.57, "Mo127": 1.57, "C128": -0.06, "C129": -0.06, "C130": -0.11, "C131": -0.21, "C132": -0.13}, "gap_eV": {"r²SCAN+rVV10": 2.33, "HSE06-D3(BJ)": 3.09}, "dipole_e_Å": -0.15, "other_bonds_since_the_reactants": "Zr99–H149, Zr104–H148 and O106–Mo127 formed, and Zr104–O120 parted"}, {"state": "intermediate 2", "is": "a minimum", "energy_eV": -0.34, "lengths_Å": {"H124–C130": 2.68, "Mo127–O120": 2.14, "O120–H124": 0.97, "Mo127–C128": 4.22, "Mo127–C129": 4.18, "Mo127–C130": 3.24, "Mo127–C131": 2.4, "Mo127–C132": 3.31}, "other_bonds_since_the_reactants": "Zr99–H149, Zr104–H148 and O106–Mo127 formed, and Zr104–O120 parted"}, {"state": "saddle 3", "is": "a saddle", "energy_eV": 0.55, "lengths_Å": {"H124–C130": 1.32, "Mo127–O120": 2.1, "O120–H124": 1.32, "Mo127–C128": 3.94, "Mo127–C129": 3.93, "Mo127–C130": 3.18, "Mo127–C131": 2.62, "Mo127–C132": 3.2}, "angles_deg": {"O120–H124–C130": 162, "Mo127–C130–H124": 48, "H124–O120–Mo127": 91, "C128–Mo127–O120": 84, "C129–Mo127–O120": 64, "C130–Mo127–O120": 55, "C131–Mo127–O120": 79, "C132–Mo127–O120": 97}, "imaginary_wavenumber_per_cm": 1111, "bonded_neighbours_Å": {"O120": "Zr99 2.09, Mo127 2.10", "H124": "C130 1.32", "Mo127": "H149 1.69, H148 1.72, O120 2.10, O106 2.15, C141 2.21, C142 2.26, C140 2.29, C138 2.38, C139 2.39, C131 2.62", "C128": "H133 1.08, C129 1.38, C132 1.42", "C129": "H134 1.08, C128 1.38, C130 1.43", "C130": "H135 1.09, H124 1.32, C129 1.43, C131 1.47", "C131": "H136 1.09, C132 1.39, C130 1.47, Mo127 2.62", "C132": "H137 1.08, C131 1.39, C128 1.42"}, "bader_charges_e": {"O120": -1.21, "H124": 0.4, "Mo127": 1.57, "C128": -0.05, "C129": -0.04, "C130": -0.2, "C131": -0.2, "C132": -0.05}, "gap_eV": {"r²SCAN+rVV10": 2.37, "HSE06-D3(BJ)": 3.34}, "dipole_e_Å": 0.2, "other_bonds_since_the_reactants": "Zr99–H149, Zr104–H148 and O106–Mo127 formed, and Zr104–O120 parted"}, {"state": "the path's end", "is": "a minimum", "energy_eV": 0.06, "lengths_Å": {"H124–C130": 1.1, "Mo127–O120": 1.95, "O120–H124": 2.69, "Mo127–C128": 4.33, "Mo127–C129": 4.46, "Mo127–C130": 4.1, "Mo127–C131": 3.69, "Mo127–C132": 3.85}, "bonded_neighbours_Å": {"O120": "Mo127 1.95, Zr99 2.05", "H124": "C130 1.10", "Mo127": "H149 1.67, H148 1.69, O120 1.95, O106 2.15, C142 2.23, C138 2.27, C141 2.28, C140 2.38, C139 2.39", "C128": "H133 1.08, C129 1.35, C132 1.46", "C129": "H134 1.08, C128 1.35, C130 1.49", "C130": "H135 1.10, H124 1.10, C129 1.49, C131 1.49", "C131": "H136 1.08, C132 1.35, C130 1.49", "C132": "H137 1.08, C131 1.35, C128 1.46"}, "bader_charges_e": {"O120": -1.19, "H124": 0.07, "Mo127": 1.54, "C128": -0.04, "C129": -0.05, "C130": 0.01, "C131": -0.07, "C132": -0.04}, "gap_eV": {"r²SCAN+rVV10": 1.91, "HSE06-D3(BJ)": 2.9}, "dipole_e_Å": 0.26, "other_bonds_since_the_reactants": "O106–Mo127 formed, and Zr104–O120 parted"}, {"state": "the surface after the step", "is": "a minimum", "lengths_Å": {"Mo127–O120": 1.89}, "bonded_neighbours_Å": {"O120": "Mo127 1.89, Zr99 2.05", "Mo127": "H148 1.71, H149 1.73, O120 1.89, O106 2.14, C142 2.24, C141 2.26, C138 2.29, C140 2.38, C139 2.38"}, "bader_charges_e": {"O120": -1.18, "Mo127": 1.6}, "gap_eV": {"r²SCAN+rVV10": 1.97, "HSE06-D3(BJ)": 2.94}, "band_edges_from_the_vacuum_eV": {"r²SCAN+rVV10": {"highest_filled": -4.36, "lowest_empty": -2.38}, "HSE06-D3(BJ)": {"highest_filled": -4.89, "lowest_empty": -1.95}}, "dipole_e_Å": 0.14, "other_bonds_since_the_reactants": "Zr104–H149 and O106–Mo127 formed, and Zr104–O120 parted"}, {"state": "the leaving gas", "is": "a molecule of C₅H₆", "lengths_Å": {"H124–C130": 1.1}, "bonded_neighbours_Å": {"H124": "C130 1.10", "C128": "H133 1.08, C129 1.35, C132 1.46", "C129": "H134 1.08, C128 1.35, C130 1.50", "C130": "H135 1.10, H124 1.10, C129 1.50, C131 1.50", "C131": "H136 1.08, C132 1.35, C130 1.50", "C132": "H137 1.08, C131 1.35, C128 1.46"}, "bader_charges_e": {"H124": 0.03, "C128": -0.04, "C129": -0.05, "C130": 0.02, "C131": -0.05, "C132": -0.04}, "homo_lumo_gap_eV": {"r²SCAN+rVV10": 4.15, "HSE06-D3(BJ)": 5.0}}], "vibrations_at_its_top": {"method": "r²SCAN+rVV10, harmonic, with imaginary wavenumbers written as negative", "moving_atoms": "C10H13MoO3", "zero_point_energy_less_the_reactants_eV": -0.1, "wavenumbers_per_cm": [3283, 3250, 3242, 3237, 3224, 3207, 3190, 3179, 3144, 3109, 1951, 1826, 1511, 1464, 1461, 1456, 1428, 1404, 1378, 1359, 1345, 1305, 1284, 1247, 1194, 1140, 1139, 1103, 1096, 1081, 1076, 1041, 1037, 1025, 1016, 983, 940, 934, 913, 904, 863, 861, 859, 853, 843, 842, 830, 812, 752, 735, 692, 670, 647, 610, 606, 591, 556, 547, 516, 498, 482, 437, 387, 376, 373, 357, 343, 304, 223, 191, 175, 162, 133, 117, 112, 90, 75, 59, 48, 43, -1131]}, "positions_Å": {"saddle 3": "Zr99 2.00 5.69 14.52; Zr104 5.09 7.32 14.79; O120 2.04 4.78 16.40; H124 2.52 3.82 17.17; Mo127 3.50 6.12 17.09; C128 3.98 3.50 20.00; C129 3.04 2.85 19.22; C130 3.35 3.03 17.83; C131 4.57 3.84 17.81; C132 4.92 4.11 19.13; H133 3.97 3.57 21.08; H134 2.19 2.29 19.58; H135 3.22 2.21 17.13; H136 5.25 4.02 16.98; H137 5.79 4.68 19.44; C138 3.54 6.69 19.40; C139 3.93 7.84 18.70; C140 2.89 8.20 17.82; C141 1.82 7.25 17.99; C142 2.25 6.30 18.97; H143 4.13 6.18 20.14; H144 4.88 8.35 18.79; H145 2.89 9.05 17.16; H146 0.88 7.25 17.48; H147 1.70 5.43 19.30; H148 5.09 6.77 16.97; H149 2.92 7.12 15.86", "the surface after the step": "Zr99 2.00 5.70 14.37; Zr104 5.09 7.33 14.74; O120 2.03 4.99 16.29; Mo127 3.57 5.73 17.10; C138 3.10 5.34 19.30; C139 4.38 5.97 19.33; C140 4.26 7.26 18.79; C141 2.90 7.46 18.38; C142 2.18 6.28 18.76; H143 2.87 4.35 19.65; H144 5.29 5.51 19.68; H145 5.06 7.96 18.66; H146 2.50 8.37 17.97; H147 1.13 6.09 18.57; H148 5.07 4.93 17.32; H149 4.77 6.91 16.71"}}, {"sort": "exchange of its H with the face's O–H", "equation": "O–H* + MoCp₂H₂ → O–MoH(C₅H₅)₂* + H₂", "reacting_bonds": {"where_the_path's_search_began": "at an OH bonded to two Zr, with that group's own hydrogen", "bonds_to_form": ["H121–H148", "Mo127–O115"], "bonds_to_break": ["O115–H121", "Mo127–H148"]}, "outcome": "One saddle was found on the path.", "values": [{"quantity": "barrier, from the bound molecule to the highest saddle", "eV": {"r²SCAN+rVV10": 2.04, "HSE06-D3(BJ)": 2.11, "optB88-vdW": 1.81, "rev-vdW-DF2": 1.88, "ωB97M-V": 2.21}, "agreement": "The slab's 5 methods with dispersion span 0.40 eV, or 20% of r²SCAN+rVV10's value."}, {"quantity": "energy of the highest saddle, from the reactants apart", "eV": {"r²SCAN+rVV10": 1.01, "HSE06-D3(BJ)": 0.89, "optB88-vdW": 0.74, "rev-vdW-DF2": 1.03, "ωB97M-V": 1.09}, "agreement": "The slab's 5 methods with dispersion agree on the sign, and span 0.35 eV, or 35% of r²SCAN+rVV10's value."}, {"quantity": "reaction energy with all the products on the surface, from the reactants apart", "eV": {"r²SCAN+rVV10": -0.75, "HSE06-D3(BJ)": -0.88, "optB88-vdW": -0.94, "rev-vdW-DF2": -0.6, "ωB97M-V": -0.75}, "agreement": "The slab's 5 methods with dispersion agree on the sign, and span 0.34 eV, or 45% of r²SCAN+rVV10's value."}, {"quantity": "reaction energy with the by-product in the gas, from the reactants apart", "eV": {"r²SCAN+rVV10": -0.58, "HSE06-D3(BJ)": -0.7, "optB88-vdW": -0.79, "rev-vdW-DF2": -0.48, "ωB97M-V": -0.56}, "agreement": "The slab's 5 methods with dispersion agree on the sign, and span 0.31 eV, or 53% of r²SCAN+rVV10's value."}, {"quantity": "desorption energy of the by-product, which includes the surface's relaxation afterwards, with no barrier searched for", "eV": {"r²SCAN+rVV10": 0.17, "HSE06-D3(BJ)": 0.18, "optB88-vdW": 0.15, "rev-vdW-DF2": 0.12, "ωB97M-V": 0.19}, "agreement": "The slab's 5 methods with dispersion agree on the sign, and span 0.07 eV, or 41% of r²SCAN+rVV10's value."}], "states": [{"state": "the saddle", "is": "a saddle", "energy_eV": 1.01, "lengths_Å": {"H121–H148": 0.78, "Mo127–O115": 2.88, "O115–H121": 1.81, "Mo127–H148": 2.31}, "angles_deg": {"O115–H121–H148": 160, "Mo127–H148–H121": 84, "H121–O115–Mo127": 55, "H148–Mo127–O115": 58}, "imaginary_wavenumber_per_cm": 522, "bonded_neighbours_Å": {"O115": "Zr92 2.03, Zr105 2.05", "H121": "H148 0.78", "Mo127": "H149 1.68, 10 C at 2.21 to 2.37", "H148": "H121 0.78"}, "bader_charges_e": {"O115": -1.26, "H121": 0.11, "Mo127": 1.48, "H148": -0.12}, "gap_eV": {"r²SCAN+rVV10": 1.72, "HSE06-D3(BJ)": 2.72}, "dipole_e_Å": 1.15, "other_bonds_since_the_reactants": "Zr105–O118 parted"}, {"state": "the path's end", "is": "a minimum", "energy_eV": -0.75, "lengths_Å": {"H121–H148": 0.75, "Mo127–O115": 2.09, "O115–H121": 4.84, "Mo127–H148": 5.5}, "bonded_neighbours_Å": {"O115": "Mo127 2.09, Zr92 2.10, Zr105 2.13", "H121": "H148 0.75", "Mo127": "H149 1.73, O115 2.09, 10 C at 2.25 to 2.38", "H148": "H121 0.75"}, "bader_charges_e": {"O115": -1.26, "H121": -0.06, "Mo127": 1.58, "H148": 0.06}, "gap_eV": {"r²SCAN+rVV10": 2.71, "HSE06-D3(BJ)": 3.69}, "dipole_e_Å": 0.76, "other_bonds_since_the_reactants": "Zr105–H149 formed, and Zr105–O118 parted"}, {"state": "the surface after the step", "is": "a minimum", "lengths_Å": {"Mo127–O115": 2.09}, "bonded_neighbours_Å": {"O115": "Mo127 2.09, Zr92 2.10, Zr105 2.13", "Mo127": "H149 1.73, O115 2.09, 10 C at 2.25 to 2.38"}, "bader_charges_e": {"O115": -1.26, "Mo127": 1.58}, "gap_eV": {"r²SCAN+rVV10": 2.72, "HSE06-D3(BJ)": 3.7}, "band_edges_from_the_vacuum_eV": {"r²SCAN+rVV10": {"highest_filled": -4.11, "lowest_empty": -1.39}, "HSE06-D3(BJ)": {"highest_filled": -4.66, "lowest_empty": -0.96}}, "dipole_e_Å": 0.74, "other_bonds_since_the_reactants": "Zr105–H149 formed, and Zr105–O118 parted"}]}, {"sort": "scission of its Mo–H bond", "equation": "MoCp₂H₂ → MoH(C₅H₅)₂* + H*", "reacting_bonds": {"where_the_path's_search_began": "with the molecule's Mo brought to an OH bonded to two Zr, and its H to a Zr atom bonded to six O", "bonds_to_form": ["Mo127–O119", "H149–Zr101"], "bonds_to_break": ["Mo127–H149"]}, "outcome": "One saddle was found on the path. The product has a lower form, which a learned potential found and DFT relaxed, and the way to it wasn't calculated. The reaction energy is that form's.", "values": [{"quantity": "barrier, from the bound molecule to the highest saddle", "eV": {"r²SCAN+rVV10": 2.39, "HSE06-D3(BJ)": 2.46, "optB88-vdW": 2.25, "rev-vdW-DF2": 2.28, "ωB97M-V": 2.57}, "agreement": "The slab's 5 methods with dispersion span 0.32 eV, or 13% of r²SCAN+rVV10's value."}, {"quantity": "energy of the highest saddle, from the reactants apart", "eV": {"r²SCAN+rVV10": 1.37, "HSE06-D3(BJ)": 1.25, "optB88-vdW": 1.19, "rev-vdW-DF2": 1.43, "ωB97M-V": 1.45}, "agreement": "The slab's 5 methods with dispersion agree on the sign, and span 0.26 eV, or 19% of r²SCAN+rVV10's value."}, {"quantity": "reaction energy with all the products on the surface, from the reactants apart", "eV": {"r²SCAN+rVV10": -0.1, "HSE06-D3(BJ)": -0.26, "optB88-vdW": -0.2, "rev-vdW-DF2": 0.07, "ωB97M-V": -0.12}, "agreement": "The slab's 5 methods with dispersion disagree on the sign, and span 0.33 eV, about a value near zero."}], "states": [{"state": "the saddle", "is": "a saddle", "energy_eV": 1.37, "lengths_Å": {"Mo127–O119": 2.67, "H149–Zr101": 2.11, "Mo127–H149": 2.61}, "angles_deg": {"H149–Mo127–O119": 54, "Mo127–H149–Zr101": 162}, "imaginary_wavenumber_per_cm": 293, "bonded_neighbours_Å": {"Zr101": "O106 2.05, O80 2.09, O95 2.10, O112 2.12, O110 2.24, O90 2.31, H149 2.11", "O119": "H125 0.99, Zr97 2.07", "Mo127": "H148 1.67, 10 C at 2.22 to 2.37", "H149": "Zr101 2.11"}, "bader_charges_e": {"Zr101": 2.62, "O119": -1.26, "Mo127": 1.47, "H149": -0.52, "sum over the atoms from the gas": 0.18}, "gap_eV": {"r²SCAN+rVV10": 1.52, "HSE06-D3(BJ)": 2.42}, "dipole_e_Å": 0.73, "other_bonds_since_the_reactants": "Zr103–O119 parted"}, {"state": "the settled product", "bonded_neighbours_Å": {"Zr101": "O106 2.05, O80 2.10, O112 2.11, O95 2.11, O110 2.24, O90 2.33, H149 2.06", "O119": "H125 1.01, Mo127 2.13, Zr97 2.16", "Mo127": "H148 1.67, O119 2.13, 10 C at 2.23 to 2.39", "H149": "Zr101 2.06"}, "bader_charges_e": {"Zr101": 2.62, "O119": -1.26, "Mo127": 1.54, "H149": -0.61}, "gap_eV": {"r²SCAN+rVV10": 2.7, "HSE06-D3(BJ)": 3.66}, "dipole_e_Å": 0.59}]}], "rates": {"about": "Rates are by transition-state theory, from each named method's energies on r²SCAN+rVV10's structures, with a value for each temperature. The spread is the range of the methods' logarithms. rev-vdW-DF2 and optB88-vdW are close kin, so their agreement shows little. Gases are ideal, with their translation, rigid rotation, symmetry number and spin. Calculated vibrations are r²SCAN+rVV10's harmonic ones, of the whole molecule and of the surface's light atoms that it engages. A small imaginary one counts as real, and any under 50 cm⁻¹ is raised to that. Estimated vibrations come from a rule of ours, which turns a gas's rigid motions into soft vibrations and is fitted to calculated ones, so their prefactors are only typical ones. On 919 calculated states, most of them outside that fit, it misses the free energy's thermal part by 12% on average (about 13-fold in a rate at 280 °C), and by far more with bulky ligands, so it's shifted to match a like calculated state where there is one. Every site is taken to cover 0.2 nm², to match the calculated one, to ignore its neighbours and to trap each molecule that strikes it while it's empty. Desorption follows from that by detailed balance. “At once” marks a constant over kT/h, about 10¹³ s⁻¹, where this theory fails and no spread is given. A reaction's rate is how fast an unreacted site is converted for good, if that were its only reaction. A product can fall back until its by-product leaves, or until a further step uses it up, which is assumed to take a second. Only the time that a site spends unreacted is counted, so a rate can exceed that step's. The rate includes the wait for a molecule, so it can't exceed the collisions, and methods that all reach that limit may still differ on the barrier. Tunnelling, other conformers and a weakly bound molecule's free gliding are left out, so the spread isn't the whole error. These are single steps on an ideal face, and not rates of growth.", "celsius": [150, 250, 350, 450], "gas_pressure_Pa": 10, "log10_collisions_with_a_site_per_second": [4.2, 4.2, 4.1, 4.1], "the_whole_molecule": {"vibrations": "calculated", "entropy_of_adsorption_J_per_mol_K_at_250_C_and_1_bar": -179, "desorption": {"log10_prefactor_per_second_at_250_C": 17.3, "arrhenius_activation_energy_eV_at_250_C": {"r²SCAN+rVV10": 0.91, "rev-vdW-DF2": 0.74, "optB88-vdW": 0.95, "HSE06-D3(BJ)": 1.1, "ωB97M-V": 1.01}, "log10_rate_constant_per_second": {"r²SCAN+rVV10": [6.5, 8.6, 9.9, 10.9], "rev-vdW-DF2": [8.5, 10.2, 11.3, 12.1], "optB88-vdW": [5.9, 8.1, 9.6, 10.6], "HSE06-D3(BJ)": [4.1, 6.7, 8.4, 9.6], "ωB97M-V": [5.2, 7.6, 9.1, 10.2], "spread": [4.4, 3.5, 2.9, 2.5]}}, "log10_share_of_sites_taken_if_it_did_not_react": {"r²SCAN+rVV10": [-2.2, -4.4, -5.8, -6.8], "rev-vdW-DF2": [-4.3, -6.0, -7.2, -8.0], "optB88-vdW": [-1.7, -4.0, -5.5, -6.5], "HSE06-D3(BJ)": [-0.3, -2.5, -4.2, -5.5], "ωB97M-V": [-1.0, -3.4, -5.0, -6.1], "spread": [4.0, 3.5, 3.0, 2.5]}}, "reactions": [{"equation": "O–H* + MoCp₂H₂ → O–MoH₂(C₅H₅)* + CpH", "vibrations": "calculated", "over_its_transition_state_from_the_bound_molecule": {"log10_prefactor_per_second_at_250_C": 12.6, "arrhenius_activation_energy_eV_at_250_C": {"r²SCAN+rVV10": 1.45, "rev-vdW-DF2": 1.43, "optB88-vdW": 1.4, "HSE06-D3(BJ)": 1.46, "ωB97M-V": 1.96}, "log10_rate_constant_per_second": {"r²SCAN+rVV10": [-4.7, -1.4, 0.9, 2.5], "rev-vdW-DF2": [-4.4, -1.1, 1.1, 2.7], "optB88-vdW": [-4.0, -0.8, 1.3, 2.9], "HSE06-D3(BJ)": [-4.7, -1.4, 0.8, 2.5], "ωB97M-V": [-10.7, -6.2, -3.2, -1.0], "spread": [6.7, 5.4, 4.5, 3.9]}}, "log10_reverse_rate_constant_per_second": {"r²SCAN+rVV10": [6.4, 7.3, 7.9, 8.3], "rev-vdW-DF2": [6.1, 7.0, 7.6, 8.1], "optB88-vdW": [5.3, 6.4, 7.1, 7.6], "HSE06-D3(BJ)": [5.3, 6.4, 7.1, 7.7], "ωB97M-V": [3.8, 5.2, 6.1, 6.8], "spread": [2.6, 2.1, 1.8, 1.5]}, "desorption_of_its_by_product": "at once", "log10_chance_that_a_colliding_molecule_reacts_before_it_leaves": {"r²SCAN+rVV10": [-11.1, -9.9, -9.1, -8.4], "rev-vdW-DF2": [-12.9, -11.4, -10.3, -9.5], "optB88-vdW": [-9.9, -9.0, -8.3, -7.7], "HSE06-D3(BJ)": [-8.9, -8.1, -7.5, -7.1], "ωB97M-V": [-15.9, -13.8, -12.3, -11.2], "spread": [7.0, 5.7, 4.8, 4.1]}, "log10_rate_per_site_per_second_if_it_were_the_only_reaction": {"r²SCAN+rVV10": [-6.9, -5.7, -4.9, -4.3], "rev-vdW-DF2": [-8.7, -7.2, -6.1, -5.4], "optB88-vdW": [-5.7, -4.8, -4.1, -3.6], "HSE06-D3(BJ)": [-5.0, -3.9, -3.4, -3.0], "ωB97M-V": [-11.7, -9.6, -8.2, -7.1], "spread": [6.7, 5.7, 4.8, 4.1]}}, {"equation": "O–H* + MoCp₂H₂ → O–MoH(C₅H₅)₂* + H₂", "vibrations": "calculated and estimated", "over_its_transition_state_from_the_bound_molecule": {"log10_prefactor_per_second_at_250_C": 12.6, "log10_rate_constant_per_second": {"r²SCAN+rVV10": [-11.5, -6.9, -3.8, -1.5], "rev-vdW-DF2": [-9.6, -5.4, -2.5, -0.4], "optB88-vdW": [-8.8, -4.7, -1.9, 0.1], "HSE06-D3(BJ)": [-12.4, -7.6, -4.3, -2.0], "ωB97M-V": [-13.7, -8.6, -5.2, -2.7], "spread": [4.9, 3.9, 3.3, 2.8]}}, "log10_rate_per_site_per_second_if_it_were_the_only_reaction": {"r²SCAN+rVV10": [-13.8, -11.3, -9.6, -8.3], "rev-vdW-DF2": [-13.9, -11.4, -9.7, -8.4], "optB88-vdW": [-10.5, -8.7, -7.4, -6.4], "HSE06-D3(BJ)": [-12.6, -10.1, -8.6, -7.5], "ωB97M-V": [-14.7, -12.0, -10.2, -8.8], "spread": [4.2, 3.3, 2.8, 2.4]}}, {"equation": "MoCp₂H₂ → MoH(C₅H₅)₂* + H*", "note": "By r²SCAN+rVV10 at 350 °C its product mostly falls back, so its rate rests on the assumed further step, and would be higher if that is quicker.", "vibrations": "calculated and estimated", "over_its_transition_state_from_the_bound_molecule": {"log10_prefactor_per_second_at_250_C": 12.6, "log10_rate_constant_per_second": {"r²SCAN+rVV10": [-15.2, -9.8, -6.2, -3.6], "rev-vdW-DF2": [-13.7, -8.7, -5.3, -2.8], "optB88-vdW": [-13.4, -8.4, -5.1, -2.6], "HSE06-D3(BJ)": [-15.9, -10.5, -6.8, -4.1], "ωB97M-V": [-17.3, -11.6, -7.7, -4.9], "spread": [3.9, 3.2, 2.6, 2.3]}}, "log10_rate_per_site_per_second_if_it_were_the_only_reaction": {"r²SCAN+rVV10": [-17.4, -14.2, -12.9, -13.0], "rev-vdW-DF2": [-18.0, -14.9, -14.2, -14.1], "optB88-vdW": [-15.1, -12.5, -12.1, -12.3], "HSE06-D3(BJ)": [-16.2, -13.0, -11.6, -11.8], "ωB97M-V": [-18.3, -14.9, -13.0, -12.9], "spread": [3.2, 2.4, 2.6, 2.3]}}]}, "notes_on_the_results": {"doubts": ["Every OH bridges two Zr, whereas half of those on the like face of HfO₂ are terminal, so the two differ in their sites as well as their cation.", "The face has rearranged under the bound molecule, in that 1 of its Zr–O bonds parted. The binding includes that, and no barrier to it was searched for."]}, "run_times": ["placing of the adsorbate's starts, by geometry alone: 6 s on 4 vCPUs (Intel Xeon).", "relaxations with a learned potential, and not DFT, 2 runs (149 atoms): 2 to 28 s each on one shared H100.", "anneals by molecular dynamics, and relaxations with a learned potential, and not DFT, 5 runs (138 to 149 atoms): 19 to 70 s each on one shared H100.", "search for poses with the learned potential PET-MAD-S 1.6.0 and D3 (149 atoms): 1,463 s on 16 vCPUs (AMD EPYC).", "r²SCAN+rVV10 relaxation, with the learned potential PET-MAD choosing the steps, 17 runs (126 to 149 atoms): 48 to 767 s each on 16 vCPUs (AMD EPYC, Intel Xeon).", "r²SCAN+rVV10 single point, with a search for lower electronic states, 29 runs (126 to 149 atoms): 85 to 964 s each on 16 vCPUs (AMD EPYC, Intel Xeon).", "r²SCAN+rVV10 relaxation of a molecule in the DFT code, with the learned potential PET-MAD choosing the steps, 5 runs (2 to 23 atoms): 23 to 298 s each on 8 vCPUs (AMD EPYC, Intel Xeon).", "r²SCAN+rVV10 single point of a molecule in the DFT code, with a search for lower electronic states, 4 runs (2 to 23 atoms): 26 to 86 s each on 8 vCPUs (AMD EPYC, Intel Xeon).", "search for the step's paths with the learned potential PET-MAD and D3(BJ), 3 runs (149 atoms): 3,697 to 7,189 s each on 32 vCPUs (AMD EPYC).", "first guesses at the step's saddles with the learned potential PET-MAD and D3(BJ), 3 runs (149 atoms): 493 to 639 s each on 16 vCPUs (AMD EPYC, Intel Xeon).", "searches for saddles and their ends with a learned potential, and not DFT, 9 runs (149 atoms): 37 to 454 s each on one shared H100.", "turning groups about their bonds, with no energies, 3 runs: 3 to 5 s each on 4 vCPUs (Intel Xeon).", "checks of the proposed structures with the learned potential PET-MAD and D3(BJ), 3 runs (149 atoms): 285 to 945 s each on 8 vCPUs (AMD EPYC, Intel Xeon).", "r²SCAN+rVV10 search for saddles and their ends in the DFT code, with the learned potential PET-MAD choosing the steps, 3 runs (149 atoms): 1,581 to 5,159 s each on 32 vCPUs (AMD EPYC, Intel Xeon).", "r²SCAN+rVV10 search for saddles and their ends in the DFT code, with the learned potential PET-MAD choosing the steps, 6 runs (149 atoms): 1,014 to 8,346 s each on 16 vCPUs (AMD EPYC, Intel Xeon).", "rev-vdW-DF2 single point of a molecule in the DFT code, with a search for lower electronic states, 4 runs (2 to 23 atoms): 10 to 53 s each on 8 vCPUs (AMD EPYC, Intel Xeon).", "optB88-vdW single point of a molecule in the DFT code, with a search for lower electronic states, 4 runs (2 to 23 atoms): 17 to 28 s each on 8 vCPUs (AMD EPYC, Intel Xeon).", "HSE06-D3(BJ) single point of a molecule in the DFT code, with a search for lower electronic states (23 atoms): 8 s on one H200.", "ωB97M-V single point of a molecule in the DFT code, with a search for lower electronic states (23 atoms): 16 s on one H200.", "HSE06-D3(BJ) single point of a molecule in the DFT code, with a search for lower electronic states, 3 runs (2 to 11 atoms): 11 to 39 s each on 8 vCPUs (AMD EPYC, Intel Xeon).", "ωB97M-V single point of a molecule in the DFT code, with a search for lower electronic states, 3 runs (2 to 11 atoms): 32 to 104 s each on 8 vCPUs (AMD EPYC, Intel Xeon).", "rev-vdW-DF2 single point, with a search for lower electronic states, 3 runs (126 to 149 atoms): 44 to 217 s each on 16 vCPUs (AMD EPYC, Intel Xeon).", "optB88-vdW single point, with a search for lower electronic states, 3 runs (126 to 149 atoms): 53 to 79 s each on 16 vCPUs (AMD EPYC, Intel Xeon).", "HSE06-D3(BJ) single point, with a search for lower electronic states (126 atoms): 18 s on one H200.", "ωB97M-V single point, with a search for lower electronic states (126 atoms): 49 s on one H200.", "rev-vdW-DF2 single points on 6 structures in the DFT code, with a search for lower electronic states (149 atoms): 571 s on 16 vCPUs (AMD EPYC).", "optB88-vdW single points on 6 structures in the DFT code, with a search for lower electronic states (149 atoms): 952 s on 16 vCPUs (Intel Xeon).", "HSE06-D3(BJ) single points on 6 structures in the DFT code, with a search for lower electronic states (149 atoms): 2,700 s on 16 vCPUs (AMD EPYC).", "ωB97M-V single points on 6 structures in the DFT code, with a search for lower electronic states (149 atoms): 15,818 s on 16 vCPUs (AMD EPYC).", "rev-vdW-DF2 single points on 5 structures in the DFT code, with a search for lower electronic states (149 atoms): 905 s on 16 vCPUs (Intel Xeon).", "optB88-vdW single points on 5 structures in the DFT code, with a search for lower electronic states (149 atoms): 287 s on 16 vCPUs (AMD EPYC).", "HSE06-D3(BJ) single points on 5 structures in the DFT code, with a search for lower electronic states (149 atoms): 3,710 s on 16 vCPUs (AMD EPYC).", "ωB97M-V single points on 5 structures in the DFT code, with a search for lower electronic states (149 atoms): 13,186 s on 16 vCPUs (Intel Xeon).", "HSE06-D3(BJ) single point, with a search for lower electronic states, 2 runs (149 atoms): 743 to 917 s each on 16 vCPUs (Intel Xeon).", "ωB97M-V single point, with a search for lower electronic states, 2 runs (149 atoms): 2,218 to 5,175 s each on 16 vCPUs (Intel Xeon).", "rev-vdW-DF2 single points on 3 structures in the DFT code, with a search for lower electronic states (149 atoms): 190 s on 16 vCPUs (AMD EPYC).", "optB88-vdW single points on 3 structures in the DFT code, with a search for lower electronic states (149 atoms): 358 s on 16 vCPUs (Intel Xeon).", "HSE06-D3(BJ) single points on 3 structures in the DFT code, with a search for lower electronic states (149 atoms): 1,809 s on 16 vCPUs (AMD EPYC).", "ωB97M-V single points on 3 structures in the DFT code, with a search for lower electronic states (149 atoms): 6,542 s on 16 vCPUs (AMD EPYC).", "rev-vdW-DF2 single points on 4 structures in the DFT code, with a search for lower electronic states (149 atoms): 638 s on 16 vCPUs (Intel Xeon).", "optB88-vdW single points on 4 structures in the DFT code, with a search for lower electronic states (149 atoms): 359 s on 16 vCPUs (Intel Xeon).", "HSE06-D3(BJ) single points on 4 structures in the DFT code, with a search for lower electronic states (149 atoms): 1,930 s on 16 vCPUs (AMD EPYC).", "ωB97M-V single points on 4 structures in the DFT code, with a search for lower electronic states (149 atoms): 5,811 s on 16 vCPUs (AMD EPYC).", "r²SCAN+rVV10 force constants by finite differences in the DFT code, 16 runs (126 to 149 atoms): 277 to 2,492 s each on 16 vCPUs (AMD EPYC, Intel Xeon).", "r²SCAN+rVV10 force constants by finite differences in the DFT code, 2 runs (11 to 23 atoms): 220 to 1,501 s each on 8 vCPUs (AMD EPYC, Intel Xeon)."]}